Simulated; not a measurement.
{"formula": "PdSe", "space_group": "P4_2/mbc", "property": "the gap and the moments in a hybrid functional", "method": {"name": "a hybrid functional, starting from the crystal as relaxed in r²SCAN", "program": "dft", "settings": {"hybrid": "r2SCAN0"}, "run_in": "r²SCAN0", "as_run": ["The DFT code calculated the crystal as relaxed in r²SCAN, with no atom moved, in r²SCAN0, which has 25% exact exchange at every range, with the rest of exchange and correlation from r²SCAN."], "in_general": "Bands and any moments are made self-consistent in the hybrid from the ground state's magnetic order, with atoms held and without spin–orbit coupling. The less a crystal screens, the more exact exchange it needs. In our tests against 125 nonmagnetic solids' measured gaps, HSE06 was mostly nearer where PBE0 gave under 5 eV, which averaged 0.5 too wide. PBE0 was nearer above. Beyond 6.5 eV both fell short. The DFT code gives the levels and the moments, and our own scripts find the band edges among them."}, "notes": ["The DFT code calculated the crystal as relaxed in r²SCAN, with no atom moved, in r²SCAN0, which has 25% exact exchange at every range, with the rest of exchange and correlation from r²SCAN."], "values": {"band_gap_by_r²SCAN0_in_eV": 1.64}, "structure": {"cell": {"a": 11.688, "c": 7.057}, "sites": [["Pd", "8g", 0.1128, 0.6128, 0.25], ["Pd", "8h", 0.0448, 0.1303, 0], ["Pd", "8h", 0.2314, 0.3578, 0], ["Se", "8g", 0.4036, 0.9036, 0.25], ["Se", "16i", 0.1103, 0.823, 0.2245]], "relaxed_in": "r²SCAN", "starting_structure": "a measured one from the Crystallography Open Database"}, "notes_on_the_results": {"notes": ["Band gap (r²SCAN0): 1.64 eV, indirect, from Z to a point near k = (0.47, 0, 0.5). At their nearest, the two edges' k-points lie 0.25 Å⁻¹ apart. The least direct gap is 1.70 eV, at a point near k = (0.42, 0, 0.5). r²SCAN's own gap is 0.35 eV, from Γ to a point near k = (0.47, 0, 0.5), and its least direct gap is 0.50 eV. Here k is in the reciprocal axes of the conventional cell."]}, "run_times": {"this_calculation": ["r²SCAN0 single point (48 atoms, 4 k-points): 34 s on 32 vCPUs (AMD EPYC).", "r²SCAN0 single point with band energies (48 atoms, 4 k-points, bands at 9 k-points): 3.1 min on 32 vCPUs (Intel Xeon).", "Together these used 1.9 vCPU-hours."]}}